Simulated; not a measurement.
{"formula": "Hf3RuGa3", "space_group": "Cmcm", "property": "plasma frequency and Fermi velocity", "method": {"name": "r²SCAN", "program": "The DFT code and BoltzTraP2 26.3.1", "known_error": "In our tests on 28 metals, its plasma frequencies missed the measured ones by 13% in the median and were mostly too high, most of all in the magnets Fe and FeSn, at 1.7 and 2.6 times the measured."}, "notes": ["BoltzTraP2 interpolated the bands from 1048 irreducible k-points. The sums over the Fermi surface are at 300 K, without spin–orbit coupling. The plasma frequency is Drude's, unscreened. All electrons are taken to have one mean free path λ, which isn't calculated. Correlations that make electrons heavier are left out."], "structure": {"cell": {"a": 3.58, "b": 10.187, "c": 13.472}, "sites": [["Hf", "4c", 0, 0.0117, 0.25], ["Hf", "8f", 0, 0.3191, 0.0937], ["Ru", "4a", 0, 0, 0], ["Ga", "4c", 0, 0.7462, 0.25], ["Ga", "8f", 0, 0.4014, 0.6054]], "relaxed_in": "r²SCAN", "starting_structure": "a calculated one from the Alexandria database"}, "values": {"plasma_frequency_eV": 3.99, "rms_fermi_velocity_1e5_m_per_s": 4.69, "resistivity_times_mean_free_path_1e-16_ohm_m2": 15.4, "lowest_plasma_frequency_eV": 3.06, "highest_plasma_frequency_eV": 5.38, "resistivity_times_mean_free_path_along_best_axis_1e-16_ohm_m2": 8.48, "resistivity_times_mean_free_path_along_worst_axis_1e-16_ohm_m2": 27.1}, "ground_state": {"method": "r²SCAN", "program": "dft", "energy_above_hull_meV_per_atom": 74, "magnetic_order": "none"}, "notes_on_the_results": {"notes": ["The plasma frequency is 5.38 eV along a, 3.07 along c and 3.06 along b, with a root mean square of 3.99. On their own k-mesh, these sums have 0.48 states per eV and atom at the Fermi level.", "The resistivity times λ is 8.48 × 10⁻¹⁶ Ω m² along a, 25.3 along b and 27.1 along c, with a harmonic mean of 15.4."]}, "run_times": {"this_property": ["r²SCAN single point with band energies, 7 runs (14 atoms, 192 k-points): from 25 s (bands at 72 k-points) to 2.0 min (bands at 1,048 k-points) on 16 vCPUs (Intel Xeon), summing to 6.6 min.", "BoltzTraP2, band interpolation and Boltzmann transport, 4 runs (14 atoms): from 4 s (10 bands, 72 irreducible k-points) to 9 s (11 bands, 1,048 irreducible k-points) on 4 vCPUs (AMD EPYC), summing to 23 s.", "Together these used 1.8 vCPU-hours."]}}